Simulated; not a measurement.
{"formula": "BiFe2Si2O9", "space_group": "P1", "property": "electric field gradients and quadrupole couplings", "method": {"name": "r²SCAN+U+rVV10 (U = 2.5 eV on Fe)", "program": "dft", "known_error": "In our tests on 74 crystals, none a known magnet or with a U, 83 quadrupole couplings lay typically 10% from the measured ones, but small ones can be far off, and in four salts with nearly degenerate d orbitals Fe's Mössbauer splittings were mostly 1.6 to 3 times too large."}, "notes": ["The gradients are for atoms at rest. Vzz is the tensor's principal value of largest size. A coupling is the size of eQVzz/h, for the isotope's tabulated quadrupole moment Q (Stone, IAEA, INDC(NDS)-0833, 2021, and for Bi arXiv:2503.19488). A site's number counts its element's sites in the structure's order. The gradients are calculated with harder PAW data than usual, which can change the gradients at elements other than Bi by about a tenth.", "Spin–orbit coupling is left out, which can move the gradients at and beside Bi. In our tests it moved some heavy elements' by next to nothing, and Bi's in Bi₂Se₃ by over half.", "The gradients are those of the magnetic state, whose order, uneven filling of the orbitals or slight distortion can give a site a gradient or an asymmetry that the structure's symmetry forbids. Where it makes a site's atoms differ, the largest is given. An NQR line leaves out the hyperfine field of that order, which would split it.", "The remaining notes are on the crystal's structure and ground state.", "In our tests on oxides, the gap in r²SCAN with a U missed measured ones by 0.5 eV on average, and was about as often too wide as too narrow.", "r²SCAN+U+rVV10 can choose the wrong magnetic order, or give one to a crystal that really has none."], "caution": "Some of these results are doubtful; see the notes after them.", "values": {"sites": {"Bi": {"Vzz_1e21_V_per_m2": -42.6, "asymmetry": 0.2, "Vzz_axis": "at 54° to its shortest bond (to O)", "isotope": "209Bi", "quadrupole_coupling_size_MHz": 435, "highest_NQR_line_MHz": 72.2}, "Fe1": {"Vzz_1e21_V_per_m2": -2.46, "asymmetry": 0.93}, "Fe2": {"Vzz_1e21_V_per_m2": -2.73, "asymmetry": 0.97}, "Si1": {"Vzz_1e21_V_per_m2": -1.62, "asymmetry": 0.18}, "Si2": {"Vzz_1e21_V_per_m2": -1.8, "asymmetry": 0.02}, "O1": {"Vzz_1e21_V_per_m2": -7.83, "asymmetry": 0.84, "isotope": "17O", "quadrupole_coupling_size_MHz": 4.85, "highest_NQR_line_MHz": 1.32}, "O2": {"Vzz_1e21_V_per_m2": -5.59, "asymmetry": 0.88, "isotope": "17O", "quadrupole_coupling_size_MHz": 3.46, "highest_NQR_line_MHz": 0.934}, "O3": {"Vzz_1e21_V_per_m2": 7.99, "asymmetry": 0.7, "isotope": "17O", "quadrupole_coupling_size_MHz": 4.95, "highest_NQR_line_MHz": 1.38}, "O4": {"Vzz_1e21_V_per_m2": 7.58, "asymmetry": 0.33, "isotope": "17O", "quadrupole_coupling_size_MHz": 4.69, "highest_NQR_line_MHz": 1.38}, "O5": {"Vzz_1e21_V_per_m2": 8.01, "asymmetry": 0.32, "isotope": "17O", "quadrupole_coupling_size_MHz": 4.96, "highest_NQR_line_MHz": 1.46}, "O6": {"Vzz_1e21_V_per_m2": -6.17, "asymmetry": 0.77, "isotope": "17O", "quadrupole_coupling_size_MHz": 3.82, "highest_NQR_line_MHz": 1.05}, "O7": {"Vzz_1e21_V_per_m2": -7.76, "asymmetry": 0.78, "isotope": "17O", "quadrupole_coupling_size_MHz": 4.8, "highest_NQR_line_MHz": 1.32}, "O8": {"Vzz_1e21_V_per_m2": 11.3, "asymmetry": 0.45, "isotope": "17O", "quadrupole_coupling_size_MHz": 7.01, "highest_NQR_line_MHz": 2.03}, "O9": {"Vzz_1e21_V_per_m2": 7.44, "asymmetry": 0.4, "isotope": "17O", "quadrupole_coupling_size_MHz": 4.61, "highest_NQR_line_MHz": 1.34}}}, "structure": {"cell": {"a": 5.147, "b": 5.186, "c": 7.639, "alpha": 95.53, "beta": 96.46, "gamma": 119.22}, "sites": [["Bi", "1a", 0, 0, 0], ["Fe", "1a", 0.4322, 0.7516, 0.2823], ["Fe", "1a", 0.7521, 0.4262, 0.2756], ["Si", "1a", 0.2155, 0.5515, 0.6498], ["Si", "1a", 0.5533, 0.2075, 0.6474], ["O", "1a", 0.0682, 0.7021, 0.148], ["O", "1a", 0.1315, 0.5085, 0.4372], ["O", "1a", 0.3927, 0.4009, 0.1324], ["O", "1a", 0.4022, 0.9069, 0.738], ["O", "1a", 0.4178, 0.4111, 0.7224], ["O", "1a", 0.4992, 0.1327, 0.4342], ["O", "1a", 0.6943, 0.0454, 0.1435], ["O", "1a", 0.7244, 0.7502, 0.4186], ["O", "1a", 0.9122, 0.3941, 0.7378]], "relaxed_in": "r²SCAN+U+rVV10 (U = 2.5 eV on Fe)", "starting_structure": "a calculated one from the Alexandria database"}, "ground_state": {"method": "r²SCAN+U+rVV10", "program": "dft", "energy_above_hull_meV_per_atom": 82, "magnetic_order": "ferrimagnetic", "kind_of_order_is_decided_in_this_method": false}, "notes_on_the_results": {"notes": ["By Löwdin's projections, Bi's p orbital along the axis of Vzz holds 0.66 electrons, and the two across it 0.48 each on average. These counts move charge from anions to cations, so they compare only between sites with like neighbours, and to about 0.03 electron. In our tests an imbalance of under 0.2 electron followed the gradient poorly.", "Where the asymmetry is near 1, Vzz's sign and axis say little.", "The remaining notes are on the crystal's structure and ground state.", "The crystal's relaxation began in space group Cm with 14 atoms in the primitive cell, and didn't keep that symmetry.", "The magnetic order is undecided, since the lowest states are too close to rank with confidence.", "The gap depends on the order: in r²SCAN+U+rVV10 and on the same k-points, another state, with opposed spins and no net moment, has a gap that is 0.15 eV wider.", "Against the structure on which the magnetic orders were first compared, the lowest one's relaxation shifts atoms by up to 0.12 Å.", "The electrons with a U may settle in several states, and this is the lowest that a search found in this cell."]}, "run_times": {"this_property": ["r²SCAN+U+rVV10 single point with electric field gradients (28 atoms, 120 k-points, spin-polarised, 800 eV cutoff): 4.9 min on 16 vCPUs (AMD EPYC).", "r²SCAN+U+rVV10 single point (28 atoms, 120 k-points, spin-polarised): 2.8 min on 16 vCPUs (AMD EPYC).", "Together these used 2.0 vCPU-hours."]}}